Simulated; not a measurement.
{"formula": "UAsTe", "space_group": "P4/nmm", "property": "band gap", "method": {"name": "HSE06, without phonons or spin–orbit coupling", "program": "dft", "known_error": "In our tests HSE06 left no gap in two magnets that are measured to have one of about 1 eV or more."}, "notes": ["The calculation keeps the crystal's symmetry, so it could miss a gap that needs orbitals or charges to order, or atoms to pair.", "The remaining notes are on the crystal's structure and ground state.", "A real form can lie above another if it is made at high pressure or temperature. DFT can also misrank two forms, as r²SCAN puts rutile above anatase, and hcp Co above bcc.", "A partly filled 5f shell has several states in r²SCAN, and a calculation can end in one that is up to 0.1 eV per atom above the lowest, with another gap and another ranking of the magnetic orders. In our tests, r²SCAN's volumes for metals with moments on uranium ran from 4% too small to 7% too large.", "DFT can miss strong correlation in the 5f bands of uranium, so the real states at the Fermi level may be quite different.", "r²SCAN+rVV10 can give a metal moments that are too large, or that the real one lacks, and can choose the wrong order."], "caution": "Some of these results are doubtful; see the notes after them.", "structure": {"origin_choice": 2, "cell": {"a": 4.129, "c": 9.07}, "sites": [["U", "2c", 0.25, 0.25, 0.2474], ["As", "2a", 0.75, 0.25, 0], ["Te", "2c", 0.25, 0.25, 0.6263]], "relaxed_in": "r²SCAN+rVV10", "starting_structure": "a measured one from the Crystallography Open Database"}, "values": {"band_gap_eV": 0.0}, "measured": ["Measured on UAsTe (UGeTe type, I4/mmm): band gap 0 eV (metallic, no gap)."], "ground_state": {"method": "r²SCAN+rVV10", "program": "dft", "energy_above_hull_meV_per_atom": 9, "band_gap_eV": 0.0, "band_gap_with_spin_orbit_eV": 0.0, "magnetic_order": "ferromagnetic", "kind_of_order_is_decided_in_this_method": false}, "notes_on_the_results": {"notes": ["Neither spin has a gap at the Fermi level in HSE06.", "HSE06's state is the lower of two that were found with the d or f orbitals filled differently, by 4 meV per atom.", "The remaining notes are on the crystal's structure and ground state.", "The crystal lies 9 meV per atom above another structure of this formula, a measured one (COD 9008359) in space group I4/mmm.", "The ground state's moments on uranium are the spins alone, without the orbital moments that spin–orbit coupling brings. The real moments on uranium, and their order, may be quite different, and in many such metals they vanish.", "The magnetic order is undecided, since the lowest states are too close to rank with confidence."]}, "run_times": {"this_property": ["HSE06 single point with band energies, 3 runs (6 atoms, 147 k-points, bands at 5 k-points, spin-polarised): 3.3 to 11 min each on 16 vCPUs (AMD EPYC), summing to 18 min.", "PBEsol+U single point, 3 runs (6 atoms, 16 k-points, spin-polarised): 7 to 9 s each on 4 vCPUs (AMD EPYC), summing to 23 s.", "PBEsol+U search for the lowest filling of the orbitals (6 atoms, 16 k-points, spin-polarised, light settings): 6 s on 4 vCPUs (AMD EPYC).", "Together these used 4.8 vCPU-hours."]}}